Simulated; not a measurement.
{"formula": "Mg7Au2In", "space_group": "I4/mmm", "property": "Mössbauer parameters", "of": {"nucleus": "197Au"}, "method": {"name": "r²SCAN", "program": "dft", "known_error": "Those of linear gold(I) were 11 to 38% too small, and those of square-planar gold(III) up to 1.9 mm/s off, most of all where the measured one is near zero."}, "notes": ["Spin–orbit coupling is left out, which can move the gradients at and beside Au and In. In our tests it moved some heavy elements' by next to nothing, and Bi's in Bi₂Se₃ by over half.", "The line was fitted to shifts from −1.47 to +2.45 mm/s, so one outside that range may be further off."], "values": {"sites": {"Au": {"isomer_shift_mm_per_s": null, "quadrupole_splitting_mm_per_s": 0.11, "Vzz_1e21_V_per_m2": 1.04, "asymmetry": 0, "Vzz_axis": "along c"}}}, "structure": {"cell": {"a": 4.554, "c": 20.948}, "sites": [["Mg", "2a", 0, 0, 0], ["Mg", "4d", 0, 0.5, 0.25], ["Mg", "8g", 0, 0.5, 0.1012], ["Au", "4e", 0, 0, 0.1717], ["In", "2b", 0, 0, 0.5]], "relaxed_in": "r²SCAN", "starting_structure": "a calculated one from the Alexandria database"}, "ground_state": {"method": "r²SCAN", "program": "dft", "energy_above_hull_meV_per_atom": 26, "magnetic_order": "none"}, "notes_on_the_results": {"notes": ["The parameters are for atoms at rest. Velocities are for the γ ray of 77.3 keV. The splitting has the sign of eQVzz, for the ground level's tabulated quadrupole moment Q of +547 mb (Stone, IAEA, INDC(NDS)-0833, 2021).", "At Au the isomer shift comes out as +6.15 mm/s.", "At Au, a coarser mesh of k-points changes the quadrupole splitting by 0.01 mm/s.", "By Löwdin's projections in the DFT code, Au's d orbitals hold 9.85 electrons, and dxy + dx²−y² − (dxz + dyz)/2 − dz² is 0.00, with z along the axis of Vzz. These counts move charge from anions to cations, so they compare only between sites with like neighbours, and to about 0.03 electron. A positive imbalance makes Vzz more positive, but uneven p orbitals, which aren't counted, often outweigh it.", "The isomer shift is against a source in Pt, from the density at the nucleus by a straight line that is fitted to the measured shifts of 12 sites. It misses those by nearly a fifth of their range, so the shift isn't given as a value."]}, "run_times": {"this_property": ["r²SCAN single point with electric field gradients (10 atoms, 1,944 k-points): 1.7 min on 4 vCPUs (Intel Xeon).", "r²SCAN single point with electric field gradients on a coarser k-mesh as a check (10 atoms, 1,125 k-points): 46 s on 4 vCPUs (Intel Xeon).", "r²SCAN single point (10 atoms, 512 k-points): 23 s on 4 vCPUs (AMD EPYC).", "Together these used 11 vCPU-minutes."]}}